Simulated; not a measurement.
{"formula": "InAsS3", "space_group": "Pnma", "property": "point defect", "of": {"defect": "interstitial As"}, "method": {"name": "HSE06 supercell at one k-point, with the atoms held where r²SCAN+rVV10 left them after a search in PBEsol, and corrected for its size", "program": "VASP 6.6.1, with our DFT code for the band gap and the permittivities, and pydefect 0.10.1 for the correction"}, "notes": ["Charges from +3 to +1 were calculated, in a supercell of 60 atoms whose images lie 9.5 Å apart. There, at one mean-value k-point, away from Γ, VASP relaxed twelve defect structures with PBEsol, and then, with r²SCAN+rVV10, the best at each charge that the defect held. A relaxation stops, often at its first step in the second functional, once it is predicted to gain under 4 meV more in the first or 8 meV in the second, and that gain is counted. One that runs out of steps may have up to 50 meV left. The size correction (after Kumagai and Oba) uses a static permittivity of 12 to 30 by axis.", "Only its likeliest places were calculated, so a lower one may have been missed. Only the nearest neighbours are listed, so longer bonds may be left out.", "The remaining notes are on the crystal's structure and ground state.", "The gap in r²SCAN+rVV10 is typically 20 to 30% too narrow, by our tests."], "values": {"host_band_gap_eV": 1.66, "stable_charges": null, "transition_levels": [{"charges": "+3/+1", "above_valence_band_eV": 1.59, "below_conduction_band_eV": 0.07}, {"charges": "+1/0", "above_valence_band_eV": null, "below_conduction_band_eV": null}]}, "structure": {"cell": {"a": 9.501, "b": 3.68, "c": 13.216}, "sites": [["In", "4c", 0.1467, 0.25, 0.0414], ["As", "4c", 0.0479, 0.25, 0.634], ["S", "4c", 0.0011, 0.25, 0.8794], ["S", "4c", 0.1583, 0.25, 0.4807], ["S", "4c", 0.3162, 0.25, 0.2001]], "relaxed_in": "r²SCAN+rVV10", "starting_structure": "a guess, made by putting other elements into another crystal's structure, and relaxing or resizing it with learned potentials"}, "ground_state": {"method": "r²SCAN+rVV10", "program": "our DFT code", "energy_above_hull_meV_per_atom": 43, "magnetic_order": "none"}, "notes_on_the_results": {"notes": ["VASP then ran HSE06 on three of the defect's structures and on the perfect cell, with the atoms held. Those are the states that were stable in r²SCAN or might become so, and the hybrid hasn't tested any other charge. The valence-band top is the perfect cell's highest level, moved by r²SCAN's step from its k-point to the true top, and the gap of 1.7 eV is HSE06's by our DFT code.", "The study in r²SCAN has these doubts. A separate search, for the crystal's doping limits, found this defect lower, with a formation energy at the valence-band top of −3.08 eV at a charge of +5. So which charges are stable isn't settled, nor is any level or energy that this undercuts. No charge more negative than +1 was calculated. The defect may rearrange again to take more carriers, so which of those are stable isn't known. The hybrid ran only on its structures, so a level beside a charge of +5 and 0 isn't settled here either.", "As the Fermi level rises through the gap, the defect's charge seems to go from +3 to +1, then 0. (+3/+1) lies 1.59 eV above the valence-band top and 0.07 eV below the conduction-band bottom. It takes more than one electron at once, but there the charge +2 lies 0.04 eV higher, so near that a negative U isn't shown. (+1/0) is shallow: no supercell had that charge, and a hydrogen-like model with a calculated band mass of 0.42 free-electron masses binds it by roughly 0.019 eV. No negative state was found to be stable in the gap.", "Counting from the valence-band top, the study from r²SCAN+rVV10's energies, in the same gap, has (+3/+1) at 1.44 eV; (+1/0) shallow, about 0.019 eV from the conduction-band bottom by a hydrogen-like model. Not all of that study's levels are settled.", "At a charge of +3, it has 3 S at 2.24 to 2.33 Å. At a charge of +1, it has 2 S at 2.19 to 2.28 Å.", "At a charge of +1 at least one starting structure didn't settle, or rearranged the whole cell, and is left out. No run was made at a charge of 0, so a deeper state there isn't ruled out. No run was made at a negative charge, since the search stops where PBEsol shows no level of the defect's own for more electrons, so such a state isn't ruled out. The search stops at a charge of +3, though the defect has more electrons to lose. So a level may be missing where the Fermi level is low.", "The remaining notes are on the crystal's structure and ground state.", "An estimate puts this formula's other structure higher. It rests on a stored DFT result in our DFT code's r²SCAN, shifted by a fit to the scale of our DFT code's r²SCAN+rVV10. Only the shift depends on a structure that a learned potential relaxed."], "on_the_method": {"known_error": "This sort of defect wasn't checked systematically, but donors' levels deeper than 0.1 eV were 0.3 eV from measured ones on average, and anion vacancies' 0.5 eV."}}, "run_times": {"this_property": ["Our DFT code, r²SCAN single point, 2 runs (20 atoms): 17 s (20 k-points) and 25 s (84 k-points) on 4 vCPUs (AMD EPYC).", "Our DFT code, r²SCAN single point with band energies (20 atoms, 20 k-points, bands at 68 k-points): 10 s on 16 vCPUs (AMD EPYC).", "Our DFT code, r²SCAN single point with band energies, 3 runs (20 atoms, 20 k-points): from 14 s (bands at 7 k-points) to 28 s (bands at 18 k-points) on 4 vCPUs (AMD EPYC), summing to 58 s.", "Our DFT code, HSE06 single point with band energies (20 atoms, 32 k-points, bands at 3 k-points): 3.2 min on 32 vCPUs (Intel Xeon).", "Our DFT code, r²SCAN single point with band energies (20 atoms, 48 k-points, bands at 4 k-points): 23 s on 4 vCPUs (Intel Xeon).", "Our DFT code, r²SCAN DFPT Γ-point phonons, permittivity and Born charges with their ground state (20 atoms, 60 k-points, further k-points of its own for the field's response): 4.6 min on 16 vCPUs (Intel Xeon).", "pydefect, finite-size charge corrections, 22 runs: 2 to 4 s each on 4 vCPUs, summing to 50 s.", "Its runs, timed or not, include those on the perfect crystal, and the semilocal search for the defect's structures."]}}